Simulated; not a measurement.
{"formula": "BaAu2P4", "space_group": "Fddd", "property": "barrier to an ion's migration", "of": {"ion": "Ba", "charge": 2, "mechanism": "vacancy", "path": "the easiest"}, "method": {"name": "HSE06 in a supercell, on paths from nudged elastic bands in the learned potential PET-MAD", "program": "The DFT code, with UPET 0.3.1 and ASE 3.30 for the paths", "known_error": "In our tests on 21 barriers of charged defects in insulators, nearly all of them vacancies, HSE06 missed the measured one by 0.16 eV on average and was too low in 17, where r²SCAN missed by 0.13 eV."}, "notes": ["The barrier is the least energy, above the lowest form of one isolated vacancy, at which the hops that were found join into an endless path. The energy to make the vacancy, its binding to other defects, and zero-point motion are left out.", "The supercell has 112 atoms and repeats every 11.1 Å, with the crystal's lattice held. The vacancy is made by removing Ba²⁺, against a uniform background charge, so no polaron goes with it. The lattice is r²SCAN's, and HSE06's own could give another barrier. The potential has no notion of charge, so its own energies may be those of another charge.", "The potential's own figures and the size corrections come from structures that the learned potential PET-MAD relaxed and DFT didn't. The potential was trained on r²SCAN, and has no notion of charge.", "Each energy has its own size correction, for the strain between the defect and its periodic copies, which the potential finds in a cell of 224 atoms. By a sum over point charges, the charge's interaction with its copies makes the barrier too high by about 2.4 eV divided by the static permittivity, which wasn't calculated.", "HSE06 samples the supercell's whole zone with a mesh of 3 k-points.", "The search follows a limited number of forms and hops, and can miss a lower path.", "Fixed settings of the search for hops, unless a run says otherwise: BFGS relaxes the defect's forms to 0.015 eV/Å or for 150 steps, whichever comes first. Each hop is first relaxed halfway along, in up to 5 of the roomiest ways past the atoms in between. Only hops that may bear on a barrier, and a few more, get a band, by one of those ways. Another way gets one only if its middle lies below that band's top, so a lower way can be missed. A band starts with 5 to 9 images between its ends, and has springs of 1 eV/Å² and the improved tangent. FIRE moves it to 0.3 eV/Å or for 25 steps, and then, with its top image climbing and looser limits for the others, to 0.04 eV/Å or for 80 steps. A band that passes a resting place is split there. A top image that hasn't settled is then moved on its own, by BFGS. A hop is given up if its ends relax to other places, if over 0.12 eV/Å is left on its top image, or if an atom jumps over 2.2 Å between images. In a larger cell BFGS relaxes each form and saddle to 0.01 eV/Å or for 110 steps, with a saddle kept from moving along its unstable mode, or along its band if none is found. It counts as lost there if its fastest atom's distance to one of its 4 nearest neighbours changes by over 0.3 Å. Any band still running 120 minutes into the search is stopped, and so is any relaxation at 180 minutes.", "Fixed settings of the denser bands in PET-MAD: up to 12 hops that still have no saddle, and may decide the easiest path or the barrier that was asked for, get such bands from two starts, and keep the lower. Those have 7 to 35 images between their ends, whatever number the run has set, and springs of 5 eV/Å². FIRE moves them whole for up to 250 steps, and only then do their top images climb, by BFGS. They are given up 220 minutes into the search, and in this potential the search's other two limits on time are 180 minutes longer than usual.", "Fixed settings of DFT's correction of a hop: it takes up to 10 quasi-Newton steps, which start from the potential's force constants and move no atom over 0.2 Å. They end once the next is predicted to change the energy by under 0.02 eV, or 0.06 after the last that is allowed, and that change is added. A saddle whose first forces reach 0.15 eV/Å (rms) is also tested by a step off it, if any step is left. HSE06 takes its own such steps after the semilocal functional's, from that one's geometry and force constants wherever it has settled the cell.", "The values leave out spin–orbit coupling."], "caution": "The crystal's structure or ground state is in some doubt; see the notes after the results.", "structure": {"origin_choice": 2, "cell": {"a": 6.456, "b": 9.061, "c": 22.313}, "sites": [["Ba", "8a", 0.125, 0.125, 0.125], ["Au", "16g", 0.125, 0.125, 0.2892], ["P", "32h", 0.0638, 0.0116, 0.546]], "relaxed_in": "r²SCAN", "starting_structure": "a measured one from the Crystallography Open Database"}, "values": {"barrier_eV": 2.48, "path_crosses_the_crystal": "in the ab plane", "hops_calculated_in_DFT": [{"between": "two Ba sites", "length_Å": 5.56, "direction": "along ⟨110⟩", "saddle_above_the_lowest_form_eV": 2.48}, {"between": "two Ba sites", "length_Å": 6.23, "direction": "along ⟨111⟩", "saddle_above_the_lowest_form_eV": 2.75}], "neighbours_of_the_moving_ion": {"at_the_limiting_saddle": "1 Au at 2.85 Å and 4 P at 2.94 to 3.32 Å", "nearest_other_atom_there": "Au at 3.89 Å", "nearest_Au_there_had_they_not_moved": "2.10 Å", "nearest_Au_when_it_is_on_its_lattice_site": "6 at 3.38 to 3.66 Å"}, "size_correction_in_the_barrier_eV": -0.22, "by_the_learned_potential_alone": {"barrier_eV": 2.39, "energies_along_the_limiting_hop_without_size_correction_eV": [0.0, 0.19, 0.68, 1.4, 2.23, 2.61, 2.24, 1.38, 0.67, 0.2, 0.0], "limiting_hop_bows_by_Å": 0.2}}, "ground_state": {"method": "r²SCAN", "program": "dft", "energy_above_hull_meV_per_atom": 0, "magnetic_order": "none"}, "notes_on_the_results": {"notes": ["For comparison, r²SCAN by the DFT code puts the limiting saddle 2.73 eV above the same form of the vacancy, with the same correction for the cell's size, where HSE06 has 2.48.", "On the vacancy as r²SCAN had relaxed it, HSE06 found forces of 0.08 eV/Å (rms), and took 1 step, which moved atoms by up to 0.03 Å. On the saddle as r²SCAN had relaxed it, HSE06 found forces of 0.08 eV/Å (rms), and took 1 step, which moved atoms by up to 0.05 Å.", "Of 4 candidate hops, the potential has a finished band for 3. With no correction for the cell's size, it has the limiting hop's top at 2.61 eV. The lowest hop that this calculation left to the potential is one of 6.46 Å along a, with its top at 3.37 eV. Those with no finished band include one of 7.73 Å, whose roughly relaxed middle lies at 3.33 eV (though its saddle is probably over 3.43).", "HSE06's barrier was sought only for the easiest path. In the semilocal functional, the easiest path takes 2.73 eV, and joining hops into one network in all three directions takes 3.05 eV, by a calculation that rests partly on structures which only the potential relaxed.", "In the supercell the potential has 2.61 eV for the saddle that limits its own easiest path, and on the same structures, with no atom moved, a second potential, PET-OMat, has 2.72 eV.", "The remaining notes are on the crystal's structure and ground state.", "In r²SCAN, a gap as narrow as this crystal's is often half the real one, or less."]}, "run_times": {"this_property": ["HSE06 single point (14 atoms, 32 k-points): 16 s on 16 vCPUs (AMD EPYC).", "HSE06 single point, 6 runs (111 atoms, 3 k-points, charged cell): 2.5 to 3.5 min each on 32 vCPUs (AMD EPYC), summing to 18 min.", "r²SCAN single point (14 atoms, 32 k-points): 8 s on 4 vCPUs (AMD EPYC).", "r²SCAN single point, 8 runs (111 atoms, 3 k-points, charged cell): 18 to 34 s each on 16 vCPUs, summing to 3.7 min.", "The learned potential PET-MAD, relaxations and nudged elastic bands for a vacancy's hops, then single points of the smaller cell in PET-OMat (111 atoms, at least 3 paths, minima and saddles relaxed again with 223 atoms): 10 min on 16 vCPUs (AMD EPYC).", "The learned potential PET-MAD, finite-difference Hessian to precondition DFT's steps, 3 runs (111 atoms): 82 s to 2.6 min each on 4 vCPUs, summing to 6.3 min.", "Together these used 14 vCPU-hours."]}}